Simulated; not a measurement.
{"material": "amorphous Ti₀.₇Zr₀.₃O₂ on InSb", "family": "amorphous insulators on silicon, germanium and other cubic channels", "design": {"channel": "InSb", "host": "Ti", "guest": "Zr", "share": 0.3, "nitrogen": 0}, "what": "one periodic stack of amorphous Ti₀.₇Zr₀.₃O₂ and InSb(001), with two interfaces", "formula": "In48Ti42Zr18O132Sb40", "method": "A stack is periodic, with two abrupt interfaces on InSb(001), and has no native oxide, interlayer, hydrogen or fixed charge. Both of the channel's faces end in In. The insulator has just enough extra anions to take the electrons of the faces' cut bonds. The insulator was melted and quenched between the faces by the learned potential PET-MAD, with every mass set to 25 u, under restraints that keep the channel whole, its back bonds free of anions, the anions apart and the film unpolarised. Then r²SCAN relaxed it for up to about eight steps at one k-point, with the channel's inner planes held, and lined up the two sides by the potentials at their atoms. The insulator's edges are medians over 6 cells of the glass alone, which PET-MAD quenched and r²SCAN relaxed. They are from PBE0 with 1/ε∞ of exact exchange, in one snapshot of PET-MAD's zero-point and 300 K vibrations. The channel's edges are HSE06's at r²SCAN's lattice, with the valence edge raised as spin–orbit coupling raises r²SCAN's. The code is our DFT code, but for the channel's lattice and spin–orbit shift and the glass's ε∞, which are VASP's.", "check_against_measurements": {"summary": "This method failed its check, against internal photoemission from one group on 12 channels and photoemission from seven groups on silicon. Between channels, a change in the insulator's conduction edge over the channel's valence edge was 0.68 eV off (root mean square), where 0.5 was allowed and predicting no change gives 0.70. A change of insulator was 0.69 eV off for electrons, against 0.64, and 0.87 for holes, against 0.92. Without silica, both were about twice as far off as predicting no change. Against internal photoemission, the conduction edges of insulators other than silica lay 0.5 eV too low on silicon, on average, and 0.5 eV too high on germanium. Barriers for holes were 0.7 eV too high on average, and Al₂O₃'s and HfO₂'s on silicon 0.9 to 2.3 eV too high. Nine of the alloy channels weren't compared, SiGe among them. The channel's gap, which the barrier for electrons subtracts, is unchecked, as are the density, the permittivity and the bonds.", "properties": {}}, "caveats": ["The potential feels no long-range field, and it sets where the ions near the interface end up, and so the interface's dipole. Melting eight pairs again in r²SCAN moved their mean barriers by up to 0.7 eV, and the standard errors leave that out.", "A stack has a gap if r²SCAN gives it over 0.3 eV at its one k-point. The others are averaged in, and the mean is unsound if they are the majority.", "By our own rule, a cell is partly crystallised if its cations' strongest Bragg peak is over half a perfect crystal's. Glassy ones have 0.15 to 0.4 of it, and some lie between.", "The hybrid's gaps of these glasses can miss those of real films by about 2 eV either way. Silica's is 9.9 eV against a measured 8.9 (Afanas'ev and Stesmans, 2000)."], "caution": "Some of these results are doubtful; see the notes after them.", "this_stack": {"electron_barrier_ev": 1.375, "hole_barrier_ev": 3.217, "r2scan_gap_at_one_k_point_ev": 1.038}, "mean_of_all_stacks": {"electron_barrier_ev": 1.8, "hole_barrier_ev": 2.793, "percent_with_a_gap": 100.0}, "partly_crystallised": false, "strongest_bragg_peak_of_the_cations": 0.242, "mean_atom_of_the_channel_faces": {"bonds_to_insulator_anions": 2.375, "bonds_to_insulator_cations": 0.125, "bonds_along_the_face": 0.0, "share_with_under_four_bonds": 0.0}, "largest_force_left_ev_angstrom": 0.16, "quench_ps": 14.1, "structure_from_learned_potential": {"lattice_angstrom": [[13.113, 0.0, 0.0], [0.0, 13.113, 0.0], [0.0, 0.0, 33.115]], "sites_fractional": [["In", 0.9987, 0.9887, 0.4799], ["In", 0.2611, 0.2499, 0.4997], ["In", 0.0116, 0.506, 0.4992], ["In", 0.2347, 0.6984, 0.4976], ["In", 0.4779, 0.9751, 0.5015], ["In", 0.7877, 0.2796, 0.4765], ["In", 0.4721, 0.4347, 0.5083], ["In", 0.8064, 0.7836, 0.5017], ["Sb", 0.1295, 0.3721, 0.4494], ["Sb", 0.3774, 0.1189, 0.4495], ["Sb", 0.143, 0.8589, 0.4464], ["Sb", 0.3882, 0.6028, 0.4523], ["Sb", 0.6176, 0.3807, 0.4466], ["Sb", 0.8762, 0.1191, 0.4345], ["Sb", 0.625, 0.8627, 0.4514], ["Sb", 0.8886, 0.6356, 0.4486], ["In", 0.0073, 0.2567, 0.3953], ["In", 0.2544, 0.0011, 0.3969], ["In", 0.0053, 0.7539, 0.3952], ["In", 0.2513, 0.4987, 0.3986], ["In", 0.4979, 0.2467, 0.3973], ["In", 0.7336, 0.9874, 0.3961], ["In", 0.5001, 0.7467, 0.3992], ["In", 0.753, 0.509, 0.3987], ["Sb", 0.125, 0.125, 0.3465], ["Sb", 0.375, 0.375, 0.3465], ["Sb", 0.125, 0.625, 0.3465], ["Sb", 0.375, 0.875, 0.3465], ["Sb", 0.625, 0.125, 0.3465], ["Sb", 0.875, 0.375, 0.3465], ["Sb", 0.625, 0.625, 0.3465], ["Sb", 0.875, 0.875, 0.3465], ["In", 0.0, 0.0, 0.297], ["In", 0.25, 0.25, 0.297], ["In", 0.0, 0.5, 0.297], ["In", 0.25, 0.75, 0.297], ["In", 0.5, 0.0, 0.297], ["In", 0.75, 0.25, 0.297], ["In", 0.5, 0.5, 0.297], ["In", 0.75, 0.75, 0.297], ["Sb", 0.125, 0.375, 0.2475], ["Sb", 0.375, 0.125, 0.2475], ["Sb", 0.125, 0.875, 0.2475], ["Sb", 0.375, 0.625, 0.2475], ["Sb", 0.625, 0.375, 0.2475], ["Sb", 0.875, 0.125, 0.2475], ["Sb", 0.625, 0.875, 0.2475], ["Sb", 0.875, 0.625, 0.2475], ["In", 0.0, 0.25, 0.198], ["In", 0.25, 0.0, 0.198], ["In", 0.0, 0.75, 0.198], ["In", 0.25, 0.5, 0.198], ["In", 0.5, 0.25, 0.198], ["In", 0.75, 0.0, 0.198], ["In", 0.5, 0.75, 0.198], ["In", 0.75, 0.5, 0.198], ["Sb", 0.125, 0.125, 0.1485], ["Sb", 0.375, 0.375, 0.1485], ["Sb", 0.125, 0.625, 0.1485], ["Sb", 0.375, 0.875, 0.1485], ["Sb", 0.625, 0.125, 0.1485], ["Sb", 0.875, 0.375, 0.1485], ["Sb", 0.625, 0.625, 0.1485], ["Sb", 0.875, 0.875, 0.1485], ["In", 0.9994, 0.0022, 0.0989], ["In", 0.2383, 0.2662, 0.0977], ["In", 0.0021, 0.4983, 0.0992], ["In", 0.2456, 0.751, 0.099], ["In", 0.504, 0.0006, 0.0995], ["In", 0.749, 0.2502, 0.0977], ["In", 0.4961, 0.5045, 0.0945], ["In", 0.7494, 0.7492, 0.0997], ["Sb", 0.1143, 0.3831, 0.0434], ["Sb", 0.3668, 0.1271, 0.0563], ["Sb", 0.112, 0.8668, 0.0491], ["Sb", 0.3717, 0.6443, 0.0461], ["Sb", 0.6215, 0.3677, 0.0465], ["Sb", 0.8745, 0.1217, 0.0476], ["Sb", 0.6393, 0.8847, 0.0503], ["Sb", 0.8883, 0.6357, 0.0534], ["In", 0.9727, 0.2515, 0.99], ["In", 0.2447, 0.9962, 0.0077], ["In", 0.0165, 0.7353, 0.9886], ["In", 0.223, 0.5404, 0.9971], ["In", 0.4855, 0.2296, 0.9988], ["In", 0.8181, 0.9425, 0.9994], ["In", 0.4743, 0.8161, 0.0026], ["In", 0.7609, 0.5042, 0.0097], ["O", 0.6809, 0.4625, 0.8369], ["O", 0.0181, 0.2852, 0.5498], ["O", 0.4335, 0.3699, 0.9809], ["O", 0.7964, 0.6625, 0.5521], ["O", 0.9234, 0.3272, 0.6716], ["Zr", 0.5545, 0.3346, 0.6175], ["O", 0.9094, 0.8978, 0.5192], ["O", 0.6779, 0.6232, 0.8809], ["O", 0.0145, 0.1415, 0.8164], ["O", 0.0135, 0.6834, 0.7776], ["Ti", 0.1272, 0.5948, 0.671], ["O", 0.2149, 0.9605, 0.7114], ["O", 0.8418, 0.3265, 0.7427], ["Ti", 0.7939, 0.3732, 0.6516], ["Ti", 0.21, 0.0084, 0.6587], ["Zr", 0.7496, 0.4213, 0.7773], ["Ti", 0.4354, 0.026, 0.9399], ["O", 0.5493, 0.6838, 0.6346], ["Ti", 0.8825, 0.6258, 0.7766], ["Zr", 0.16, 0.6854, 0.8061], ["O", 0.5296, 0.6759, 0.9802], ["O", 0.1437, 0.9561, 0.86], ["Ti", 0.6267, 0.8623, 0.8114], ["Ti", 0.1774, 0.4435, 0.9012], ["O", 0.9007, 0.5596, 0.8291], ["Zr", 0.9593, 0.1701, 0.6549], ["Zr", 0.8881, 0.3564, 0.559], ["O", 0.1655, 0.0162, 0.9527], ["O", 0.0971, 0.2499, 0.6237], ["Ti", 0.0286, 0.7814, 0.6302], ["Ti", 0.425, 0.4448, 0.938], ["O", 0.7326, 0.759, 0.8085], ["Ti", 0.0756, 0.1698, 0.5672], ["O", 0.7069, 0.839, 0.5449], ["O", 0.7872, 0.253, 0.5378], ["O", 0.1051, 0.1225, 0.8936], ["Ti", 0.6387, 0.9228, 0.9186], ["O", 0.3623, 0.9247, 0.5407], ["Ti", 0.8394, 0.0817, 0.9191], ["O", 0.8205, 0.9249, 0.7306], ["O", 0.0143, 0.8683, 0.5908], ["O", 0.3922, 0.2754, 0.7353], ["O", 0.5251, 0.9026, 0.6859], ["O", 0.2313, 0.2034, 0.831], ["Zr", 0.0485, 0.9693, 0.9195], ["O", 0.4791, 0.7037, 0.8999], ["Ti", 0.1306, 0.1036, 0.8388], ["Ti", 0.3777, 0.4814, 0.8134], ["O", 0.7517, 0.9641, 0.8086], ["O", 0.0585, 0.4045, 0.857], ["O", 0.2963, 0.3351, 0.6653], ["O", 0.1631, 0.4879, 0.6218], ["Ti", 0.3742, 0.1898, 0.6818], ["Ti", 0.1673, 0.3556, 0.6448], ["O", 0.0217, 0.0614, 0.5345], ["O", 0.6795, 0.7763, 0.937], ["O", 0.4662, 0.2421, 0.6484], ["Ti", 0.863, 0.5902, 0.5903], ["Ti", 0.4422, 0.0498, 0.8455], ["Zr", 0.2635, 0.9199, 0.7696], ["O", 0.0695, 0.8187, 0.9303], ["O", 0.1253, 0.2144, 0.9746], ["Zr", 0.7207, 0.7873, 0.7251], ["O", 0.2283, 0.3336, 0.7722], ["Zr", 0.686, 0.4641, 0.8974], ["O", 0.5351, 0.9134, 0.9535], ["O", 0.8129, 0.4482, 0.6044], ["Ti", 0.5826, 0.6594, 0.9325], ["O", 0.8598, 0.0703, 0.6732], ["O", 0.0271, 0.3552, 0.7774], ["O", 0.9605, 0.8603, 0.673], ["O", 0.935, 0.6168, 0.9504], ["O", 0.6426, 0.6628, 0.7081], ["Ti", 0.5143, 0.8215, 0.642], ["O", 0.1554, 0.5728, 0.8914], ["O", 0.2934, 0.8022, 0.8202], ["Ti", 0.6702, 0.0889, 0.8002], ["O", 0.4295, 0.1742, 0.8731], ["O", 0.2386, 0.2851, 0.9062], ["O", 0.7394, 0.6308, 0.6247], ["Ti", 0.9414, 0.4801, 0.9432], ["O", 0.3907, 0.8286, 0.6203], ["O", 0.5327, 0.756, 0.8192], ["O", 0.9413, 0.6793, 0.6183], ["O", 0.8613, 0.7941, 0.977], ["Zr", 0.9806, 0.4071, 0.7188], ["O", 0.3517, 0.3545, 0.5252], ["O", 0.953, 0.5116, 0.5593], ["O", 0.9248, 0.875, 0.8016], ["O", 0.6215, 0.3535, 0.7639], ["Ti", 0.4877, 0.5677, 0.5974], ["O", 0.678, 0.0729, 0.6127], ["Ti", 0.2676, 0.897, 0.8653], ["O", 0.3743, 0.936, 0.9815], ["Ti", 0.9252, 0.9784, 0.5685], ["O", 0.2313, 0.5449, 0.7006], ["O", 0.0137, 0.5299, 0.6849], ["Ti", 0.3382, 0.2851, 0.8655], ["Zr", 0.8354, 0.8667, 0.8508], ["O", 0.6209, 0.2517, 0.5774], ["Ti", 0.8388, 0.9332, 0.6632], ["O", 0.4232, 0.339, 0.8166], ["O", 0.442, 0.0859, 0.7068], ["O", 0.5564, 0.6412, 0.5586], ["O", 0.8316, 0.9247, 0.609], ["O", 0.7305, 0.5779, 0.7773], ["O", 0.8866, 0.4079, 0.9837], ["O", 0.2008, 0.1724, 0.5485], ["Ti", 0.3004, 0.8607, 0.5806], ["O", 0.8636, 0.7273, 0.7357], ["O", 0.1275, 0.367, 0.6982], ["O", 0.7988, 0.0546, 0.5549], ["O", 0.5091, 0.4438, 0.5715], ["O", 0.2581, 0.4155, 0.8473], ["Ti", 0.2116, 0.5991, 0.5843], ["O", 0.733, 0.5754, 0.9509], ["O", 0.8591, 0.756, 0.8907], ["O", 0.3496, 0.5792, 0.5937], ["Ti", 0.9222, 0.4376, 0.8491], ["O", 0.5984, 0.1115, 0.7558], ["O", 0.7239, 0.1311, 0.8917], ["Ti", 0.1541, 0.7114, 0.9086], ["Zr", 0.4045, 0.7019, 0.8484], ["O", 0.6048, 0.1891, 0.8294], ["O", 0.1461, 0.6833, 0.6216], ["O", 0.4049, 0.1367, 0.794], ["Zr", 0.0106, 0.8046, 0.7337], ["Ti", 0.1025, 0.081, 0.7295], ["Ti", 0.8072, 0.709, 0.9373], ["O", 0.8478, 0.343, 0.8205], ["Ti", 0.5983, 0.1872, 0.8957], ["O", 0.4049, 0.9092, 0.7519], ["O", 0.487, 0.5655, 0.83], ["O", 0.7502, 0.4823, 0.6835], ["O", 0.544, 0.0245, 0.8927], ["Ti", 0.7386, 0.1762, 0.5842], ["O", 0.9374, 0.0015, 0.9581], ["O", 0.1875, 0.0609, 0.7818], ["O", 0.1564, 0.8063, 0.7649], ["Zr", 0.6403, 0.6224, 0.8241], ["O", 0.2058, 0.9228, 0.616], ["O", 0.679, 0.8772, 0.8681], ["Ti", 0.2823, 0.1937, 0.7734], ["O", 0.8948, 0.5095, 0.7514], ["O", 0.636, 0.3173, 0.9054], ["O", 0.0687, 0.4282, 0.9381], ["O", 0.279, 0.7718, 0.8962], ["O", 0.0859, 0.7252, 0.6912], ["O", 0.362, 0.9764, 0.8946], ["O", 0.893, 0.1942, 0.9385], ["O", 0.3731, 0.4866, 0.761], ["O", 0.8124, 0.1221, 0.7813], ["O", 0.1498, 0.6606, 0.9653], ["O", 0.7401, 0.9903, 0.9458], ["O", 0.0021, 0.1806, 0.7293], ["Ti", 0.508, 0.9797, 0.7302], ["O", 0.0886, 0.0746, 0.6727], ["O", 0.9053, 0.9899, 0.881], ["Ti", 0.6572, 0.5782, 0.6657], ["O", 0.2986, 0.1062, 0.6479], ["O", 0.2536, 0.7409, 0.5583], ["O", 0.9839, 0.0877, 0.6041], ["O", 0.7311, 0.842, 0.6712], ["O", 0.2308, 0.167, 0.7233], ["O", 0.5511, 0.512, 0.9267], ["O", 0.5534, 0.9907, 0.8168], ["O", 0.1045, 0.7363, 0.8561], ["O", 0.587, 0.0204, 0.5416], ["O", 0.1422, 0.5291, 0.7892], ["O", 0.334, 0.1241, 0.9543], ["O", 0.6763, 0.3091, 0.6529], ["O", 0.6191, 0.8808, 0.7555], ["O", 0.3292, 0.9805, 0.8246], ["O", 0.0149, 0.9725, 0.7456], ["Ti", 0.1998, 0.1632, 0.9367], ["Ti", 0.1393, 0.4062, 0.8076], ["Zr", 0.9212, 0.2331, 0.7806], ["O", 0.4235, 0.3683, 0.8945], ["O", 0.5531, 0.4917, 0.643], ["Zr", 0.2803, 0.4065, 0.7212], ["Zr", 0.5125, 0.2541, 0.7775], ["O", 0.2982, 0.6059, 0.8265], ["O", 0.5371, 0.1487, 0.9479], ["O", 0.8803, 0.3992, 0.4996], ["O", 0.2855, 0.4851, 0.9397], ["Ti", 0.8767, 0.9846, 0.7715], ["O", 0.8448, 0.2462, 0.6122], ["Ti", 0.6821, 0.9725, 0.5734], ["O", 0.1571, 0.5799, 0.5333], ["O", 0.6021, 0.8647, 0.6047], ["O", 0.854, 0.4458, 0.8989], ["Zr", 0.6649, 0.7252, 0.5832]]}, "structure_after_r2scan": {"lattice_angstrom": [[13.113, 0.0, 0.0], [0.0, 13.113, 0.0], [0.0, 0.0, 33.115]], "sites_fractional": [["In", 0.0043, 0.9816, 0.4791], ["In", 0.2686, 0.2512, 0.5007], ["In", 0.9927, 0.4921, 0.4902], ["In", 0.2355, 0.7062, 0.4996], ["In", 0.4916, 0.977, 0.4983], ["In", 0.7699, 0.2637, 0.479], ["In", 0.4658, 0.4466, 0.5042], ["In", 0.8174, 0.7815, 0.4994], ["Sb", 0.1321, 0.367, 0.4491], ["Sb", 0.3799, 0.1186, 0.4496], ["Sb", 0.1473, 0.856, 0.4444], ["Sb", 0.3842, 0.609, 0.4521], ["Sb", 0.6136, 0.3778, 0.4461], ["Sb", 0.8757, 0.1142, 0.4372], ["Sb", 0.6293, 0.8568, 0.45], ["Sb", 0.8828, 0.633, 0.4441], ["In", 0.0041, 0.2531, 0.3959], ["In", 0.2568, 0.0032, 0.3963], ["In", 0.0058, 0.7534, 0.3939], ["In", 0.2504, 0.4986, 0.3985], ["In", 0.4964, 0.2453, 0.3964], ["In", 0.7341, 0.9874, 0.3958], ["In", 0.4998, 0.7469, 0.3981], ["In", 0.7476, 0.5025, 0.3975], ["Sb", 0.125, 0.125, 0.3465], ["Sb", 0.375, 0.375, 0.3465], ["Sb", 0.125, 0.625, 0.3465], ["Sb", 0.375, 0.875, 0.3465], ["Sb", 0.625, 0.125, 0.3465], ["Sb", 0.875, 0.375, 0.3465], ["Sb", 0.625, 0.625, 0.3465], ["Sb", 0.875, 0.875, 0.3465], ["In", 0.0, 0.0, 0.297], ["In", 0.25, 0.25, 0.297], ["In", 0.0, 0.5, 0.297], ["In", 0.25, 0.75, 0.297], ["In", 0.5, 0.0, 0.297], ["In", 0.75, 0.25, 0.297], ["In", 0.5, 0.5, 0.297], ["In", 0.75, 0.75, 0.297], ["Sb", 0.125, 0.375, 0.2475], ["Sb", 0.375, 0.125, 0.2475], ["Sb", 0.125, 0.875, 0.2475], ["Sb", 0.375, 0.625, 0.2475], ["Sb", 0.625, 0.375, 0.2475], ["Sb", 0.875, 0.125, 0.2475], ["Sb", 0.625, 0.875, 0.2475], ["Sb", 0.875, 0.625, 0.2475], ["In", 0.0, 0.25, 0.198], ["In", 0.25, 0.0, 0.198], ["In", 0.0, 0.75, 0.198], ["In", 0.25, 0.5, 0.198], ["In", 0.5, 0.25, 0.198], ["In", 0.75, 0.0, 0.198], ["In", 0.5, 0.75, 0.198], ["In", 0.75, 0.5, 0.198], ["Sb", 0.125, 0.125, 0.1485], ["Sb", 0.375, 0.375, 0.1485], ["Sb", 0.125, 0.625, 0.1485], ["Sb", 0.375, 0.875, 0.1485], ["Sb", 0.625, 0.125, 0.1485], ["Sb", 0.875, 0.375, 0.1485], ["Sb", 0.625, 0.625, 0.1485], ["Sb", 0.875, 0.875, 0.1485], ["In", 0.9979, 0.0034, 0.0989], ["In", 0.2375, 0.2668, 0.0975], ["In", 0.0013, 0.4986, 0.0991], ["In", 0.244, 0.7521, 0.0989], ["In", 0.5005, 0.0035, 0.0996], ["In", 0.7495, 0.2494, 0.0982], ["In", 0.4937, 0.5061, 0.0951], ["In", 0.746, 0.7526, 0.0997], ["Sb", 0.1116, 0.3824, 0.0421], ["Sb", 0.3657, 0.13, 0.0544], ["Sb", 0.1104, 0.8677, 0.0482], ["Sb", 0.3693, 0.6447, 0.0451], ["Sb", 0.6218, 0.3691, 0.0465], ["Sb", 0.872, 0.1204, 0.047], ["Sb", 0.635, 0.8866, 0.0496], ["Sb", 0.8859, 0.637, 0.0531], ["In", 0.9693, 0.2522, 0.9901], ["In", 0.2423, 0.9988, 0.007], ["In", 0.013, 0.7335, 0.9889], ["In", 0.2205, 0.5397, 0.997], ["In", 0.4954, 0.2305, 0.9997], ["In", 0.8136, 0.9409, 0.9996], ["In", 0.4726, 0.8134, 0.0018], ["In", 0.758, 0.5069, 0.0095], ["O", 0.676, 0.4584, 0.8371], ["O", 0.0136, 0.2705, 0.5434], ["O", 0.4275, 0.3627, 0.9791], ["O", 0.8007, 0.6652, 0.5489], ["O", 0.9172, 0.3251, 0.6721], ["Zr", 0.5311, 0.3473, 0.6113], ["O", 0.9328, 0.8794, 0.5193], ["O", 0.6714, 0.6172, 0.8807], ["O", 0.009, 0.139, 0.816], ["O", 0.0063, 0.6801, 0.7775], ["Ti", 0.1243, 0.594, 0.6713], ["O", 0.2112, 0.962, 0.7097], ["O", 0.8368, 0.3255, 0.7435], ["Ti", 0.7963, 0.3705, 0.6465], ["Ti", 0.2109, 0.0167, 0.6576], ["Zr", 0.7442, 0.419, 0.7786], ["Ti", 0.431, 0.024, 0.9392], ["O", 0.5618, 0.6964, 0.6317], ["Ti", 0.8747, 0.624, 0.7751], ["Zr", 0.1549, 0.6833, 0.8052], ["O", 0.5365, 0.6726, 0.9816], ["O", 0.139, 0.9528, 0.8588], ["Ti", 0.6204, 0.8566, 0.811], ["Ti", 0.1719, 0.4399, 0.9019], ["O", 0.892, 0.5472, 0.8258], ["Zr", 0.9555, 0.1707, 0.6514], ["Zr", 0.8899, 0.3482, 0.5567], ["O", 0.1603, 0.0108, 0.9516], ["O", 0.091, 0.2587, 0.6217], ["Ti", 0.027, 0.7764, 0.6324], ["Ti", 0.421, 0.4422, 0.938], ["O", 0.7257, 0.7555, 0.8094], ["Ti", 0.0804, 0.1648, 0.5651], ["O", 0.7164, 0.8437, 0.5409], ["O", 0.7654, 0.2591, 0.5418], ["O", 0.0983, 0.1189, 0.8927], ["Ti", 0.6358, 0.9176, 0.9183], ["O", 0.3793, 0.9293, 0.5394], ["Ti", 0.8362, 0.0781, 0.9192], ["O", 0.8087, 0.9273, 0.7276], ["O", 0.0249, 0.8673, 0.5949], ["O", 0.3866, 0.2771, 0.7356], ["O", 0.5357, 0.9144, 0.6847], ["O", 0.2258, 0.1977, 0.8309], ["Zr", 0.0434, 0.9648, 0.9184], ["O", 0.4703, 0.6895, 0.9017], ["Ti", 0.1248, 0.0988, 0.8382], ["Ti", 0.3705, 0.4794, 0.814], ["O", 0.7454, 0.9608, 0.8064], ["O", 0.0534, 0.4014, 0.8572], ["O", 0.2898, 0.3393, 0.6659], ["O", 0.1652, 0.4929, 0.622], ["Ti", 0.3711, 0.197, 0.6823], ["Ti", 0.1612, 0.3609, 0.6451], ["O", 0.0405, 0.0493, 0.5337], ["O", 0.677, 0.7737, 0.9348], ["O", 0.4631, 0.2565, 0.6506], ["Ti", 0.8681, 0.588, 0.5854], ["Ti", 0.4375, 0.0451, 0.8456], ["Zr", 0.2592, 0.9183, 0.7678], ["O", 0.0637, 0.8147, 0.9292], ["O", 0.1204, 0.2069, 0.9746], ["Zr", 0.7138, 0.7891, 0.7223], ["O", 0.2209, 0.33, 0.773], ["Zr", 0.6827, 0.4586, 0.8977], ["O", 0.5254, 0.9013, 0.9488], ["O", 0.8268, 0.448, 0.6029], ["Ti", 0.5807, 0.654, 0.9331], ["O", 0.8585, 0.0694, 0.6703], ["O", 0.0181, 0.3571, 0.7782], ["O", 0.9521, 0.856, 0.6736], ["O", 0.9334, 0.6159, 0.9485], ["O", 0.646, 0.6595, 0.7048], ["Ti", 0.5298, 0.8355, 0.6393], ["O", 0.1479, 0.5689, 0.8925], ["O", 0.2886, 0.7983, 0.8188], ["Ti", 0.6646, 0.0848, 0.8], ["O", 0.4214, 0.1707, 0.8716], ["O", 0.2322, 0.2824, 0.9059], ["O", 0.7436, 0.6258, 0.6204], ["Ti", 0.9374, 0.4788, 0.9429], ["O", 0.4036, 0.8376, 0.6196], ["O", 0.5261, 0.7537, 0.8216], ["O", 0.946, 0.6727, 0.6146], ["O", 0.8575, 0.7938, 0.9755], ["Zr", 0.9745, 0.4058, 0.7188], ["O", 0.3575, 0.3565, 0.5263], ["O", 0.9511, 0.5048, 0.5522], ["O", 0.9166, 0.8723, 0.7983], ["O", 0.6173, 0.3494, 0.7643], ["Ti", 0.4925, 0.5851, 0.5942], ["O", 0.6876, 0.0823, 0.6065], ["Ti", 0.2636, 0.8935, 0.8638], ["O", 0.3747, 0.9396, 0.9818], ["Ti", 0.9376, 0.9731, 0.5668], ["O", 0.2268, 0.5452, 0.7014], ["O", 0.0113, 0.5243, 0.6821], ["Ti", 0.3322, 0.2832, 0.866], ["Zr", 0.8306, 0.8647, 0.8493], ["O", 0.5763, 0.2499, 0.572], ["Ti", 0.8353, 0.9317, 0.6606], ["O", 0.415, 0.3353, 0.816], ["O", 0.4389, 0.0902, 0.7056], ["O", 0.5622, 0.659, 0.5556], ["O", 0.8349, 0.9219, 0.607], ["O", 0.7224, 0.5748, 0.7772], ["O", 0.8815, 0.4101, 0.9837], ["O", 0.2079, 0.177, 0.5501], ["Ti", 0.3133, 0.8715, 0.5798], ["O", 0.8549, 0.7287, 0.7359], ["O", 0.1219, 0.3652, 0.6992], ["O", 0.8224, 0.0356, 0.5464], ["O", 0.5086, 0.4623, 0.5665], ["O", 0.2511, 0.4121, 0.8474], ["Ti", 0.216, 0.6078, 0.5857], ["O", 0.7313, 0.5748, 0.9504], ["O", 0.8548, 0.7548, 0.889], ["O", 0.3551, 0.5925, 0.594], ["Ti", 0.9165, 0.4295, 0.8488], ["O", 0.5943, 0.1075, 0.7553], ["O", 0.7203, 0.1252, 0.8907], ["Ti", 0.1488, 0.7079, 0.9085], ["Zr", 0.3968, 0.6976, 0.8501], ["O", 0.5977, 0.1843, 0.8292], ["O", 0.149, 0.6885, 0.6243], ["O", 0.3991, 0.1329, 0.7919], ["Zr", 0.0032, 0.804, 0.7347], ["Ti", 0.0964, 0.0812, 0.7282], ["Ti", 0.8062, 0.7077, 0.9365], ["O", 0.8406, 0.3338, 0.8216], ["Ti", 0.5956, 0.1811, 0.895], ["O", 0.3996, 0.9108, 0.7485], ["O", 0.4803, 0.5617, 0.83], ["O", 0.7403, 0.4705, 0.6783], ["O", 0.5392, 0.0241, 0.8917], ["Ti", 0.7039, 0.2076, 0.5898], ["O", 0.9319, 0.9979, 0.9565], ["O", 0.1807, 0.0578, 0.7805], ["O", 0.1491, 0.8062, 0.7644], ["Zr", 0.6331, 0.6183, 0.8244], ["O", 0.2192, 0.9403, 0.6129], ["O", 0.6767, 0.8799, 0.867], ["Ti", 0.2762, 0.1903, 0.7737], ["O", 0.8858, 0.5122, 0.747], ["O", 0.632, 0.3123, 0.9045], ["O", 0.0635, 0.4223, 0.9385], ["O", 0.2737, 0.768, 0.8949], ["O", 0.0773, 0.7219, 0.6922], ["O", 0.3605, 0.9693, 0.8926], ["O", 0.8884, 0.1913, 0.9383], ["O", 0.3663, 0.4856, 0.7617], ["O", 0.8062, 0.1196, 0.7799], ["O", 0.1477, 0.6597, 0.965], ["O", 0.7341, 0.9884, 0.9462], ["O", 0.9982, 0.181, 0.7298], ["Ti", 0.5047, 0.9843, 0.7295], ["O", 0.0864, 0.0794, 0.6714], ["O", 0.9005, 0.987, 0.8796], ["Ti", 0.6591, 0.5787, 0.6615], ["O", 0.2941, 0.1197, 0.6473], ["O", 0.2584, 0.7539, 0.5596], ["O", 0.9882, 0.0871, 0.6019], ["O", 0.726, 0.838, 0.667], ["O", 0.2258, 0.1669, 0.7231], ["O", 0.5503, 0.5054, 0.9284], ["O", 0.5466, 0.9866, 0.8156], ["O", 0.0994, 0.7304, 0.8552], ["O", 0.6107, 0.033, 0.5319], ["O", 0.1392, 0.526, 0.7879], ["O", 0.3267, 0.1181, 0.9505], ["O", 0.6724, 0.3081, 0.6332], ["O", 0.6114, 0.8736, 0.7554], ["O", 0.3235, 0.9774, 0.823], ["O", 0.0063, 0.9724, 0.7432], ["Ti", 0.1925, 0.158, 0.9357], ["Ti", 0.1327, 0.4044, 0.8078], ["Zr", 0.9149, 0.2306, 0.7808], ["O", 0.4179, 0.3688, 0.8931], ["O", 0.5503, 0.5012, 0.6386], ["Zr", 0.2724, 0.406, 0.7226], ["Zr", 0.506, 0.2527, 0.778], ["O", 0.2912, 0.6025, 0.8275], ["O", 0.5326, 0.1446, 0.9477], ["O", 0.8712, 0.3821, 0.4973], ["O", 0.2808, 0.4815, 0.9396], ["Ti", 0.8678, 0.9838, 0.7688], ["O", 0.8475, 0.2488, 0.6104], ["Ti", 0.7009, 0.9803, 0.5649], ["O", 0.1673, 0.5887, 0.536], ["O", 0.6102, 0.8781, 0.5995], ["O", 0.8501, 0.4424, 0.8986], ["Zr", 0.6745, 0.7343, 0.5814]]}, "definitions": "The barrier for holes is the channel's valence edge less the insulator's, and that for electrons is the insulator's conduction edge less the channel's. By our own rule, the glass's valence edge passes over one filled level for every 20 anions, which in oxides usually puts it 0.2 to 0.7 eV under the highest, and with nitrogen can put it further. Its conduction edge passes over up to as many empty levels that are spread over fewer than ten atoms.", "notes_on_the_results": {"caveats": ["The channel has next to no gap in this calculation, and any that the real one has would lower the barrier for electrons."]}, "run_times": ["r²SCAN and HSE06 on the channel's crystal in our DFT code (8 atoms): 59 s on 16 vCPUs (AMD EPYC).", "melt, quench and vibrations of the glass with PET-MAD, 6 runs (102 atoms): 931 to 2,815 s each on 4 vCPUs (AMD EPYC, Intel Xeon).", "r²SCAN relaxation of the glass in our DFT code, 6 runs (102 atoms): 165 to 732 s each on 16 vCPUs (AMD EPYC, Intel Xeon).", "levels of the glass in our DFT code, once with HSE06 and twice with dielectric-dependent PBE0, 6 runs (102 atoms): 257 to 531 s each on 16 vCPUs (AMD EPYC, Intel Xeon).", "melt and quench of the insulator on the channel with PET-MAD, 10 runs (280 atoms): 704 to 1,795 s each on 16 vCPUs (AMD EPYC, Intel Xeon).", "r²SCAN relaxation of the stack in our DFT code, 10 runs (280 atoms): 520 to 1,138 s each on 16 vCPUs (AMD EPYC, Intel Xeon)."]}